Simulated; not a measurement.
{"subject": "Diffusion of one Co adatom on Al(111) with Mn in a quarter of its top layer", "series": ["Adatoms on Al(111) with Mn in a quarter of its top layer, in which the adatom changes", "Co adatoms on Al(111), with a solute in a quarter of its top layer, in which the solute changes"], "substrate": "The cell has Al₆₀Mn₄ and one adatom, in 11.35 × 11.35 Å at 60°, and is 22.5 Å high. It was cut from the fcc crystal (a = 4.014 Å in PBEsol), with close-packed rows along x, and its lowest 32 atoms are held. The added element's arrangement is a chosen model, p(2×2), and wasn't compared with others, such as mixed, clustered or misfitted ones. In PBEsol the slab's moments of over 0.3 μB are all parallel. The clean slab was relaxed in each semilocal method, also from one random shake, which found nothing lower by over 0.02 eV. No other reconstruction was tried, whatever the real face does.", "method": {"PBEsol": "Plane-wave PAW in the DFT code, with a cutoff of 420 eV (the middle of a smooth one), 3 × 3 k-points centred on Γ, Gaussian smearing of 0.15 eV extrapolated to zero, and a dipole correction. Spin is collinear, with a free moment. Each site and saddle is converged to 0.03 eV/Å on DFT's own forces, and each saddle's DFT curvature along its path is negative or nearly zero, unless a doubt says otherwise. Forces had an SCF tolerance of 1e-6 eV an atom, which is looser than the default. Each energy had the default, and the program's search for lower electronic states. In a magnetic slab that search keeps the order of the slab's moments.", "r²SCAN+rVV10": "Converged in the same way at its own lattice constant (-0.6%), with a cutoff of 510 eV. PBEsol's points didn't give its barriers, so it had a search of its own, from those paths.", "RPBE": "Converged in the same way at its own lattice constant (+1.3%), with a cutoff of 420 eV. PBEsol's points didn't give its barriers, so it had a search of its own, from those paths.", "search": "The learned potential PET-OMat-S v1.0.0, corrected to this case's 35 PBEsol points, proposed the structures. From 9 unlike places it found 4 sites and traced 5 paths between sites, and 1 exchange with one surface atom, of which DFT followed the lowest if it came within about 0.6 eV of the hops. Every energy here is DFT's, but which sites a saddle joins, and the stability of each point in other directions, rest on that corrected potential.", "left_out": "The energies have no zero-point or thermal part, and no spin–orbit coupling. The cell is neutral, and the surface has no defects but those named."}, "known_errors": ["No measurement on a strained, capped, alloyed or partly covered metal was compared. Against 87 measured barriers on flat faces, mostly of metals, r²SCAN+rVV10's median error is 26% (0.08 eV), more often too high than too low, which misses our mark of 20%. Between cases that share an adatom or a substrate and differ by over 0.1 eV, it has the right order in 169 of 186 pairs, with a mean error of 47% of the mean difference. The measurements have errors too, and those of different laboratories sometimes differ severalfold. On the 67 that all three have, the median errors are 25% in r²SCAN+rVV10, 26% in PBEsol and 19% in RPBE.", "Against 26 measured adsorption energies of metal atoms, nearly all on metals, r²SCAN+rVV10's median error is 26% (0.53 eV; always guessing the measured median gives 15%), and it binds too strongly in 21. That misses our mark of 10%.", "A harder search from other starts, begun on another potential, was made for 24 random cases of this sort. It changed none of 31 barriers by over 0.03 eV, and 2 more had a value in only one of the searches. Rearranged structures are only met by chance, and it met one over 0.1 eV below the usual search's lowest in 1 of those cases. In one its lowest site was 1.6 eV (20%) higher.", "In 15 random cases on flat metals, two more layers with a finer k-mesh and more vacuum changed barriers by a mean of 0.01 eV (2% of their mean size) and at most 0.03 eV, and adsorption energies by a mean of 0.04 eV (1% or less of their mean size) and at most 0.14 eV. In 1 case the larger cell gave no barrier. In one more the two cells' lowest sites were unlike structures, 2.8 eV apart.", "In 11 random cases on flat metals, a wider cell changed barriers by a mean of 0.01 eV (3% of their mean size) and at most 0.07 eV, and adsorption energies by a mean of 0.04 eV (1% of their mean size) and at most 0.11 eV. In one more the two cells' lowest sites were unlike structures, 1.1 eV apart."], "meanings": "An adsorption energy is from the clean slab and the free atom, and is negative where the atom binds. A barrier for hopping is the highest saddle on the lowest route that was found from the adatom's lowest site to a copy of it, less that site's energy. A structure counts as rearranged, and not as a site, if an atom of the slab has left its place, or if the adatom lies over 2 Å below where it would touch the slab from above (by covalent radii). In an exchange the adatom takes a surface atom's place, and that atom becomes the adatom. Its barrier also counts from the lowest site.", "doubts": ["Some of these results are doubtful; see the notes after them."], "energies_eV": {"barrier for hopping, in the easiest direction": {"PBEsol": 1.821, "r²SCAN+rVV10": 0.502, "RPBE": 1.113}, "barrier for exchange with a surface atom": {"PBEsol": 0.152, "r²SCAN+rVV10": 0.186, "RPBE": 0.164}, "adsorption energy": {"PBEsol": -5.693, "r²SCAN+rVV10": -3.405, "RPBE": -3.886}, "adsorption energy in the rearranged structure": {"PBEsol": -6.063}}, "agreement_between_methods": ["The barrier for hopping spans 1.319 eV among these 3 methods, or 115% of their mean size.", "The adsorption energy spans 2.288 eV among these 3 methods, or 53% of their mean size.", "Of the easiest hop and exchange, exchange is lower in PBEsol, r²SCAN+rVV10 and RPBE.", "They agree on the sign of each energy that more than one of them gives."], "rates_per_second": {"about": "At 25, 100, 250 and 400 °C, for crossing one copy of that saddle from the site that its barrier counts from, by transition-state theory with no tunnelling or recrossing. The prefactors haven't been checked against measurements, and an error of 0.1 eV in a barrier changes a rate 49-fold at 25 °C and 5.6-fold at 400 °C.", "hopping, in the easiest direction": {"prefactor": "6.2e12, 7.8e12, 1.1e13, 1.4e13 (assumed to be kT/h, so these rates may be tenfold off or more)", "PBEsol": "1.0e-18, 2.0e-12, 3.1e-5, 3.3e-1", "r²SCAN+rVV10": "2.0e4, 1.3e6, 1.6e8, 2.4e9", "RPBE": "9.5e-7, 7.2e-3, 2.1e2, 6.5e4", "fastest_over_slowest": "2.0e22, 6.5e17, 5.1e12, 7.5e9"}, "exchange with a surface atom": {"prefactor": "6.2e12, 7.8e12, 1.1e13, 1.4e13 (assumed to be kT/h, so these rates may be tenfold off or more)", "note": "The barrier is under 3 kT from 400 °C in PBEsol and RPBE. The motion is then no longer by separate hops, and the rate is only a scale.", "PBEsol": "1.7e10, 6.9e10, 3.7e11, 1.0e12", "r²SCAN+rVV10": "4.5e9, 2.4e10, 1.8e11, 5.7e11", "RPBE": "1.0e10, 4.7e10, 2.9e11, 8.3e11", "fastest_over_slowest": "3.8, 2.9, 2.1, 1.8"}}, "routes_in_PBEsol": {"barrier for hopping, in the easiest direction": "Routes of this height span the whole plane. On the corrected potential one of them has 4 moves, of 2.4, 0.8, 0.8 and 2.4 Å, and advances by (-2.8, 4.9) Å.", "barrier for exchange with a surface atom": "On the corrected potential the Al atom that is pushed out ends 3.8 Å from where the adatom was."}, "sites_and_saddles_in_PBEsol": {"lowest site": {"nearest_neighbours_A": "1 Mn at 2.19, 1 Al at 2.34, 2 Al at 2.35", "height_over_the_clean_slab's_outermost_atom_A": 0.35, "most_displaced_atom_of_the_slab": "Mn, by 1.10 Å, with its neighbours 1 Co at 2.19, 2 Al at 2.36, 2 Al at 2.42 Å", "adatom's_Bader_charge_e": -2.14, "adatom's_Hirshfeld_moment_muB_along_the_top_layer's": 0.14, "change_in_the_work_function_eV": 0.11, "atoms_around_the_adatom_A": "Co 0.00 0.00 0.00; Mn -1.69 0.98 -0.99; Al 0.47 -0.27 -2.28; Al 2.32 0.35 -0.10; Al 0.85 -2.19 -0.10; Al -1.94 -1.56 -0.31; Al 0.38 2.46 -0.31; Al -0.76 2.21 -2.78; Al -2.29 -0.45 -2.78; Al 2.04 2.08 -2.67; Al -0.79 -2.81 -2.67; Al -2.46 3.13 -0.21; Al -3.94 0.56 -0.21; Al 3.62 -2.09 -0.37"}, "saddle of the hop": {"energy_over_the_lowest_site_eV": 1.821, "place": "0.3 Å from a bridge", "nearest_neighbours_A": "2 Al at 2.21, 1 Al at 2.36", "height_over_the_clean_slab's_outermost_atom_A": 1.38, "most_displaced_atom_of_the_slab": "Al, by 0.25 Å", "adatom's_Bader_charge_e": -1.66, "adatom's_Hirshfeld_moment_muB_along_the_top_layer's": 0.53, "change_in_the_work_function_eV": -0.08, "adatom's_rough_share_of_the_motion_along_the_path": 0.49, "atoms_around_the_adatom_A": "Co 0.00 0.00 0.00; Al 1.65 0.26 -1.44; Al -1.65 0.26 -1.44; Al 0.00 -2.04 -1.19; Mn 0.00 2.55 -1.50; Al 0.00 -0.51 -3.68; Mn 2.97 -2.21 -1.66; Mn -2.97 -2.21 -1.66"}, "saddle of the exchange": {"energy_over_the_lowest_site_eV": 0.152, "nearest_neighbours_A": "1 Mn at 2.19, 1 Al at 2.25, 1 Al at 2.31, 1 Al at 2.42", "height_over_the_clean_slab's_outermost_atom_A": -0.52, "most_displaced_atom_of_the_slab": "Mn, by 1.35 Å, with its neighbours 1 Co at 2.19, 1 Al at 2.37, 2 Al at 2.40, 1 Al at 2.41, 1 Al at 2.53 Å", "adatom's_Bader_charge_e": -2.3, "adatom's_Hirshfeld_moment_muB_along_the_top_layer's": -0.11, "change_in_the_work_function_eV": 0.04, "atoms_around_the_adatom_A": "Co 0.00 0.00 0.00; Mn 1.52 1.58 0.01; Al -1.16 0.07 -1.93; Al -1.14 -1.86 0.75; Al 1.88 -1.40 0.60; Al -2.36 0.74 0.47; Al 1.80 0.04 -1.81; Al 0.35 -2.28 -1.67; Al -0.60 2.97 0.53; Al 0.38 2.53 -1.88; Al -2.48 -2.45 -1.78; Al 3.73 1.02 0.77; Al -2.43 2.54 -1.83; Al 0.56 -4.01 0.58; Al 0.40 -0.76 -4.05"}, "end of the exchange": {"nearest_neighbours_A": "1 Al at 2.37, 1 Al at 2.41, 1 Al at 2.42, 1 Al at 2.44, 1 Al at 2.51, 1 Al at 2.61, 1 Mn at 2.61, 1 Al at 2.74", "height_over_the_clean_slab's_outermost_atom_A": -0.47, "most_displaced_atom_of_the_slab": "Al, by 1.94 Å, with its neighbours 1 Co at 2.42, 1 Mn at 2.43, 1 Al at 2.62, 1 Al at 2.67, 1 Al at 2.68 Å", "place": "in the place of the atom that it pushed out", "adatom's_Bader_charge_e": -2.34, "adatom's_Hirshfeld_moment_muB_along_the_top_layer's": 0.14, "change_in_the_work_function_eV": 0.02, "atoms_around_the_adatom_A": "Co 0.00 0.00 0.00; Al -0.27 1.43 -1.86; Al 1.14 -0.99 -1.88; Al -1.49 -1.52 1.14; Al 2.38 -0.23 0.48; Al -1.65 -1.16 -1.50; Al -1.45 2.11 0.47; Mn 1.25 2.29 0.17; Al 0.84 -2.58 0.35; Al -3.41 0.18 0.63; Al 2.60 1.48 -1.83; Al -3.10 1.45 -1.80; Mn -1.67 -3.60 -0.11; Al -0.19 -3.50 -1.96"}, "other site 1": {"energy_over_the_lowest_site_eV": 1.801, "place": "a bridge", "nearest_neighbours_A": "2 Al at 2.21, 1 Al at 2.51, 1 Mn at 2.54", "height_over_the_clean_slab's_outermost_atom_A": 1.34, "most_displaced_atom_of_the_slab": "Mn, by 0.37 Å", "adatom's_Bader_charge_e": -1.56, "adatom's_Hirshfeld_moment_muB_along_the_top_layer's": 0.88, "change_in_the_work_function_eV": -0.05, "atoms_around_the_adatom_A": "Co 0.00 0.00 0.00; Al 0.77 1.52 -1.42; Al -0.93 -1.42 -1.42; Al -1.96 1.13 -1.10; Mn 1.82 -1.05 -1.42; Al -0.71 0.41 -3.64; Al 0.69 -3.76 -1.34; Al 3.60 1.28 -1.34"}}, "in_the_other_searches": {"r²SCAN+rVV10": {"lowest site": {"nearest_neighbours_A": "1 Mn at 2.26, 2 Al at 2.34, 1 Al at 2.46", "size_of_the_adatom's_moment_muB": 1.19}, "saddle of the easiest hop": {"place": "0.3 Å from a bridge", "nearest_neighbours_A": "2 Al at 2.31, 1 Mn at 2.62", "size_of_the_adatom's_moment_muB": 1.79}}, "RPBE": {"lowest site": {"nearest_neighbours_A": "1 Mn at 2.24, 2 Al at 2.38, 1 Al at 2.41", "size_of_the_adatom's_moment_muB": 0.58}, "saddle of the easiest hop": {"place": "0.3 Å from a bridge", "nearest_neighbours_A": "2 Al at 2.28, 1 Mn at 2.50", "size_of_the_adatom's_moment_muB": 1.2}}}, "clean_surface": {"work_function_eV": {"PBEsol": 4.11, "r²SCAN+rVV10": 4.12, "RPBE": 3.97}, "top_layer's_d_band_centre_from_the_Fermi_level_eV": {"PBEsol": {"Mn": -0.47}}, "largest_Hirshfeld_moment_of_an_atom_muB": {"PBEsol": 2.9, "r²SCAN+rVV10": 3.68, "RPBE": 3.3}}, "free_atom": {"moment_muB": {"PBEsol": 3.0, "r²SCAN+rVV10": 3.0, "RPBE": 3.0}}, "notes_on_the_results": {"doubts": ["RPBE converged on a lower saddle than the one given, which the search's last paths don't include, so it may have missed a lower route.", "RPBE converged on a lower minimum than the one given, which the search's last paths don't include, so it may have missed a lower site.", "The search met a structure in which the atom has gone beneath the surface, or displaced or reacted with its atoms, and which is 0.37 eV lower in PBEsol, 0.98 eV lower in r²SCAN+rVV10 and 0.40 eV lower in RPBE. So any barriers are those of a metastable adatom. In PBEsol that structure is the exchange's end.", "The separate search in r²SCAN+rVV10 and RPBE gave a lower barrier for hopping in the easiest direction. Its saddle isn't quite PBEsol's, so the difference may be a missed path's, and not the functional's.", "At the lowest site one of the slab's atoms has moved by 1.1 Å, so the adatom is partly embedded or the surface has buckled under it.", "The methods give the adatom unlike spins at its lowest site, with 0.1 μB in PBEsol, 1.2 μB in r²SCAN+rVV10 and 0.6 μB in RPBE."]}, "run_times": ["r²SCAN+rVV10 relaxation of a bulk metal in the DFT code (1 atoms): 7 s on 8 vCPUs (AMD EPYC).", "r²SCAN+rVV10 relaxation of a clean slab (64 atoms): 229 s on 16 vCPUs (AMD EPYC).", "PBEsol relaxation of a bulk metal in the DFT code (1 atoms): 5 s on 8 vCPUs (AMD EPYC).", "PBEsol relaxation of a clean slab, 2 runs (64 atoms): 38 to 228 s each on 16 vCPUs (Intel Xeon, Intel Xeon 6975P-C).", "search for sites and paths on the learned potential PET-OMat-S v1.0.0 (65 atoms): 508 s on 8 vCPUs (AMD EPYC).", "PBEsol single points that steer the search in the DFT code, 9 runs (65 atoms): 52 to 265 s each on 16 vCPUs (AMD EPYC, AMD EPYC 9755, Intel Xeon, Intel Xeon 6975P-C).", "search for sites and paths on the learned potential PET-OMat-S v1.0.0, corrected to the DFT points so far, 38 runs (65 atoms): 100 to 557 s each on 8 vCPUs (AMD EPYC, Intel Xeon).", "PBEsol points that settle a minimum, and its search for lower states, in the DFT code, 3 runs (65 atoms): 232 to 443 s each on 16 vCPUs (AMD EPYC, Intel Xeon).", "PBEsol points that settle a saddle, and its search for lower states, in the DFT code, 3 runs (65 atoms): 261 to 710 s each on 16 vCPUs (AMD EPYC, Intel Xeon).", "PBEsol single point of a clean slab, with the search for lower states, in the DFT code (64 atoms): 420 s on 16 vCPUs (Intel Xeon).", "PBEsol states of a free atom in the DFT code (1 atoms): 26 s on 8 vCPUs (AMD EPYC).", "r²SCAN+rVV10 single point of a clean slab, with the search for lower states, in the DFT code (64 atoms): 595 s on 16 vCPUs (Intel Xeon 6975P-C).", "r²SCAN+rVV10 states of a free atom in the DFT code (1 atoms): 152 s on 8 vCPUs (AMD EPYC).", "r²SCAN+rVV10 points that settle a minimum, and its search for lower states, in the DFT code, 2 runs (65 atoms): 1,000 to 2,132 s each on 16 vCPUs (AMD EPYC, Intel Xeon).", "r²SCAN+rVV10 points that settle a saddle, and its search for lower states, in the DFT code, 5 runs (65 atoms): 940 to 1,536 s each on 16 vCPUs (AMD EPYC, Intel Xeon).", "r²SCAN+rVV10 single points that steer the search in the DFT code, 4 runs (65 atoms): 215 to 442 s each on 16 vCPUs (AMD EPYC, AMD EPYC 9755, Intel Xeon 6975P-C).", "r²SCAN+rVV10 points that settle a minimum, and its search for lower states, in the DFT code, 4 runs (65 atoms): 42 to 54 s each on one H100.", "RPBE relaxation of a bulk metal in the DFT code (1 atoms): 6 s on 8 vCPUs (AMD EPYC).", "RPBE relaxation of a clean slab, 2 runs (64 atoms): 43 to 339 s each on 16 vCPUs (AMD EPYC 9755, Intel Xeon).", "RPBE single point of a clean slab, with the search for lower states, in the DFT code (64 atoms): 352 s on 16 vCPUs (AMD EPYC).", "RPBE states of a free atom in the DFT code (1 atoms): 30 s on 8 vCPUs (AMD EPYC).", "RPBE points that settle a minimum, and its search for lower states, in the DFT code, 3 runs (65 atoms): 237 to 993 s each on 16 vCPUs (AMD EPYC, Intel Xeon).", "RPBE points that settle a saddle, and its search for lower states, in the DFT code, 4 runs (65 atoms): 228 to 660 s each on 16 vCPUs (AMD EPYC, Intel Xeon).", "RPBE single points that steer the search in the DFT code, 3 runs (65 atoms): 52 to 155 s each on 16 vCPUs (AMD EPYC).", "RPBE single points that steer the search in the DFT code, 9 runs (65 atoms): 12 to 24 s each on one H100.", "RPBE points that settle a minimum, and its search for lower states, in the DFT code, 13 runs (65 atoms): 35 to 115 s each on one H100.", "RPBE points that settle a saddle, and its search for lower states, in the DFT code, 8 runs (65 atoms): 50 to 90 s each on one H100.", "PBEsol points that settle a minimum, and its search for lower states, in the DFT code (65 atoms): 46 s on one H100.", "r²SCAN+rVV10 single points that steer the search in the DFT code, 5 runs (65 atoms): 19 to 36 s each on one H100.", "r²SCAN+rVV10 points that settle a saddle, and its search for lower states, in the DFT code, 3 runs (65 atoms): 49 to 105 s each on one H100."]}